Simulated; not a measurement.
{"material": "amorphous SiO₂/largely crystalline HfO₂ with an oxide layer of 50% Ca and 50% V", "family": "dipole layers between amorphous silica and largely crystalline hafnia", "design": {"dopant": "V", "codopant": "Ca", "share": 50}, "added_cations_1e14_per_cm2": {"Ca": 3.63, "V": 3.63}, "method": "Learned potentials made this structure. NEP89 quenched the two films, and PET-MAD relaxed them, and then, with every mass set to 25 u, melted the middle of the stack at 5000 K, held it at 3200 K for 4.5 ps, cooled it to 1400 K in 9 ps and then to 100 K, and relaxed it. r²SCAN at 500 eV (PAW, Γ point, dipole correction) then relaxed it for up to 12 steps, towards 0.12 eV/Å. Atoms tagged 0 stayed where the potentials put them, and those tagged 2 moved as one body. The undoped stacks' and crystalline oxides' values were calculated beforehand in the DFT code, with the same PAW files. A threshold shift is the vacuum step of a blank, which is the same stack with a layer of HfO₂, less this stack's.", "check_against_measurements": "This method missed its check: for six elements, differences between mean shifts were 0.32 V off, where 0.25 was allowed and predicting no change gives 0.44. That supports a large change's direction, and not its size. The other quantities are unchecked. No measured shift was compared for Ca. No measured shift was compared for V.", "limits": "There is no silicon channel, gate metal or fixed charge, and the layer was put at the interface by hand. The potentials have no explicit long-range electrostatics. PET-MAD's energies favour large dipoles more than r²SCAN's do, so it probably exaggerates differences between layers. The slab's free faces can set its gap. The melt's height is fixed by an assumed volume for each oxide, which the added thickness mostly repeats.", "note": "This is one small glass. Its step scatters from glass to glass by 0.6 to 1.2 V, depending on the layer, so only the mean of many is a prediction. A state's shares are as the DFT code divides it among the atoms, and another division would give other shares.", "zero_of_the_shifts": "The blank only adds HfO₂ to HfO₂, which should shift nothing, yet its vacuum step lies 0.26 ± 0.05 V from that of the stack with no layer, for an unknown cause. So the zero of these shifts is unsure by about that much, and those from the blank were mostly more negative than the measured ones.", "threshold_shift_of_all_cells_V": {"mean": -0.454, "standard_error": 0.074, "cells": 126, "mean_from_the_stack_with_no_layer": -0.197}, "r2SCAN": {"vacuum_step_hafnia_less_silica_eV": -0.529, "slab_gap_eV": 1.493, "highest_filled_state_shares": {"O": 0.94, "Si": 0.0, "Hf": 0.05, "Ca": 0.01, "V": 0.0}, "lowest_empty_state_shares": {"O": 0.27, "Si": 0.02, "Hf": 0.0, "Ca": 0.0, "V": 0.7}, "threshold_shift_V": -0.562, "largest_force_left_eV_per_angstrom": 0.115, "dopants": {"Ca": {"effective_coordination_number": 4.78, "oxygen_bond_angstrom": 2.358, "share_of_its_oxygens_on_Si": 0.13, "share_of_its_oxygens_on_Hf": 0.6}, "V": {"effective_coordination_number": 3.79, "oxygen_bond_angstrom": 1.72, "share_of_its_oxygens_on_Si": 0.47, "share_of_its_oxygens_on_Hf": 0.18}}, "Si_O_Si_bridges": 43, "oxygens_on_one_Si": 10, "O_O_bonds": 0}, "structure_from_the_learned_potentials": {"cell_angstrom": [10.5, 10.5, 30.0], "elements": "O O O Si O O Si Si O O O O O O Si O O Si Si O O O Si O O Si Si Si Si O O O Si Si O O O O O O O O O Si O Si O O O O O O Si Si Si O Si O Si O Si O O Si O Si Si O O O O O O O Hf Hf O O O Hf O O O Hf O Hf Hf O O O O Hf O Hf O O Hf O Hf O Hf O O Hf O Hf O O O O O O Hf O O O O Hf Hf Hf O O O O O Hf O Hf O O O Hf Hf Hf O O Hf O Hf O O O O O O Ca O O O V O O V O O V O Ca Ca O O O O V Ca O", "tags": "0101010001001100011110011111000000101000011100110011001110000000111100112121111221111222211111112111122221221222211122112221111212112112212211211111111111111111111111", "positions_angstrom": [[1.491, 1.993, 9.082], [3.713, 2.261, 10.569], [9.067, 2.102, 5.576], [5.708, 2.031, 16.515], [9.126, 8.83, 7.734], [1.69, 3.792, 16.399], [10.117, 4.784, 8.458], [3.852, 3.66, 6.745], [1.049, 8.034, 7.8], [5.274, 8.208, 10.393], [8.272, 7.332, 5.733], [5.706, 0.946, 8.303], [7.545, 2.059, 10.08], [0.332, 10.102, 9.339], [5.2, 6.271, 7.359], [8.322, 10.027, 5.538], [3.523, 3.583, 8.305], [0.818, 0.916, 10.12], [2.158, 4.675, 12.078], [0.582, 4.571, 12.463], [9.004, 8.935, 11.968], [2.605, 4.09, 5.832], [10.39, 8.672, 8.736], [1.912, 0.532, 11.271], [9.145, 6.26, 11.956], [8.589, 2.11, 11.32], [5.799, 9.564, 11.032], [9.721, 4.776, 11.618], [1.323, 4.971, 6.207], [8.034, 4.657, 5.93], [4.728, 7.453, 6.354], [4.507, 6.543, 8.807], [7.152, 0.854, 9.054], [3.943, 8.838, 6.649], [2.678, 7.924, 10.413], [4.949, 4.838, 6.655], [2.228, 4.257, 10.516], [9.481, 3.463, 7.754], [6.614, 1.457, 5.857], [8.233, 0.871, 7.835], [0.058, 4.29, 5.468], [6.366, 9.372, 12.577], [6.683, 3.329, 16.575], [3.975, 7.909, 9.459], [1.112, 4.947, 7.835], [1.286, 8.006, 6.188], [10.046, 1.615, 10.833], [7.02, 10.085, 10.079], [4.82, 10.1, 6.223], [6.773, 6.34, 7.621], [10.049, 4.718, 10.037], [10.018, 7.676, 9.937], [9.26, 3.594, 6.136], [5.319, 1.043, 6.713], [2.713, 3.032, 9.563], [3.136, 8.608, 13.025], [3.424, 1.06, 11.618], [9.29, 6.03, 7.818], [9.034, 8.709, 6.109], [0.013, 8.662, 5.46], [8.076, 6.075, 6.737], [2.578, 8.879, 5.799], [1.52, 6.485, 5.71], [8.101, 0.973, 6.212], [4.541, 0.008, 11.156], [2.37, 7.672, 11.979], [9.87, 7.64, 11.529], [0.782, 7.832, 12.243], [3.565, 8.89, 8.228], [4.25, 2.17, 6.316], [3.612, 1.446, 13.172], [8.665, 3.604, 11.928], [6.903, 5.399, 23.834], [7.515, 5.559, 15.223], [4.191, 5.636, 23.934], [4.375, 8.935, 20.155], [5.448, 1.923, 18.152], [2.346, 0.852, 20.557], [2.522, 6.576, 20.913], [4.307, 1.733, 23.973], [8.215, 0.284, 23.976], [3.59, 3.723, 18.502], [6.468, 5.272, 18.081], [9.147, 8.687, 20.042], [2.801, 6.002, 18.327], [6.972, 7.326, 23.148], [1.409, 3.592, 22.365], [5.269, 7.349, 24.367], [10.488, 3.516, 23.953], [5.105, 9.021, 18.171], [0.066, 8.514, 18.433], [1.563, 3.906, 18.295], [7.209, 9.194, 19.805], [1.324, 0.077, 18.734], [8.239, 1.378, 21.619], [10.488, 7.302, 20.794], [9.565, 9.107, 23.769], [10.103, 10.492, 19.991], [3.922, 5.228, 19.999], [8.958, 3.752, 18.969], [9.445, 1.933, 19.967], [8.031, 8.084, 24.54], [8.318, 6.209, 22.003], [9.181, 5.136, 23.528], [5.698, 1.983, 22.54], [3.815, 1.959, 19.618], [2.721, 2.143, 22.892], [4.901, 5.423, 22.119], [2.952, 1.11, 18.042], [2.337, 5.049, 23.371], [2.986, 0.025, 24.133], [8.49, 9.04, 22.059], [6.393, 3.905, 22.386], [5.122, 7.02, 19.841], [3.282, 9.35, 21.863], [2.469, 3.825, 20.644], [10.264, 6.796, 24.014], [4.18, 8.963, 23.603], [6.49, 7.393, 18.302], [6.538, 10.47, 18.368], [4.638, 3.684, 24.448], [5.499, 0.044, 24.094], [8.026, 3.323, 23.432], [1.865, 7.569, 15.488], [4.885, 4.654, 15.026], [9.198, 5.442, 20.197], [7.613, 4.118, 20.814], [9.392, 1.828, 23.31], [5.17, 0.342, 20.138], [0.213, 0.378, 23.921], [5.292, 3.541, 20.306], [6.886, 3.457, 18.885], [6.835, 0.143, 22.468], [1.429, 7.195, 19.237], [7.532, 8.886, 17.253], [2.884, 7.376, 23.829], [1.694, 0.247, 22.4], [2.569, 8.922, 19.245], [1.3, 6.854, 22.622], [5.805, 8.797, 22.2], [0.227, 1.971, 21.764], [10.474, 4.984, 21.86], [0.842, 8.823, 22.736], [5.559, 6.865, 16.447], [0.551, 0.3, 16.982], [2.99, 5.644, 15.994], [8.161, 1.108, 12.549], [0.361, 5.439, 18.946], [1.078, 9.999, 14.534], [4.41, 3.014, 13.868], [2.754, 6.148, 12.286], [0.658, 2.221, 18.952], [6.218, 5.2, 16.057], [7.82, 1.486, 18.893], [2.997, 3.885, 13.201], [2.373, 8.969, 14.661], [5.753, 3.03, 13.055], [5.797, 9.052, 15.556], [2.175, 1.369, 15.853], [4.438, 2.204, 15.527], [8.293, 6.916, 19.227], [8.221, 9.574, 14.517], [6.404, 0.6, 16.3], [8.0, 9.918, 12.952], [9.873, 9.14, 16.274], [3.588, 9.776, 15.497]]}, "structure_after_r2SCAN": {"cell_angstrom": [10.5, 10.5, 30.0], "elements": "O O O Si O O Si Si O O O O O O Si O O Si Si O O O Si O O Si Si Si Si O O O Si Si O O O O O O O O O Si O Si O O O O O O Si Si Si O Si O Si O Si O O Si O Si Si O O O O O O O Hf Hf O O O Hf O O O Hf O Hf Hf O O O O Hf O Hf O O Hf O Hf O Hf O O Hf O Hf O O O O O O Hf O O O O Hf Hf Hf O O O O O Hf O Hf O O O Hf Hf Hf O O Hf O Hf O O O O O O Ca O O O V O O V O O V O Ca Ca O O O O V Ca O", "tags": "0101010001001100011110011111000000101000011100110011001110000000111100112121111221111222211111112111122221221222211122112221111212112112212211211111111111111111111111", "positions_angstrom": [[1.491, 1.993, 9.082], [3.716, 2.238, 10.558], [9.067, 2.102, 5.576], [5.665, 1.875, 16.456], [9.126, 8.83, 7.734], [1.672, 3.629, 16.361], [10.117, 4.784, 8.458], [3.852, 3.66, 6.745], [1.049, 8.034, 7.8], [5.273, 8.205, 10.376], [8.272, 7.332, 5.733], [5.706, 0.946, 8.303], [7.546, 2.054, 10.083], [0.315, 10.113, 9.307], [5.2, 6.271, 7.359], [8.322, 10.027, 5.538], [3.523, 3.583, 8.305], [0.817, 0.908, 10.106], [2.15, 4.649, 12.076], [0.568, 4.637, 12.453], [9.064, 8.942, 12.006], [2.605, 4.09, 5.832], [10.39, 8.672, 8.736], [1.922, 0.484, 11.22], [9.084, 6.263, 11.926], [8.596, 2.099, 11.323], [5.819, 9.552, 11.015], [9.699, 4.79, 11.614], [1.323, 4.971, 6.207], [8.034, 4.657, 5.93], [4.728, 7.453, 6.354], [4.507, 6.543, 8.807], [7.152, 0.854, 9.054], [3.943, 8.838, 6.649], [2.669, 7.905, 10.393], [4.949, 4.838, 6.655], [2.2, 4.22, 10.515], [9.481, 3.463, 7.754], [6.614, 1.457, 5.857], [8.233, 0.871, 7.835], [0.058, 4.29, 5.468], [6.401, 9.319, 12.542], [6.637, 3.172, 16.489], [3.972, 7.905, 9.457], [1.112, 4.947, 7.835], [1.286, 8.006, 6.188], [10.052, 1.603, 10.836], [7.038, 10.07, 10.056], [4.82, 10.1, 6.223], [6.773, 6.34, 7.621], [10.034, 4.717, 10.032], [10.02, 7.686, 9.939], [9.26, 3.594, 6.136], [5.319, 1.043, 6.713], [2.715, 3.016, 9.563], [3.143, 8.562, 12.991], [3.422, 1.027, 11.6], [9.29, 6.03, 7.818], [9.034, 8.709, 6.109], [0.013, 8.662, 5.46], [8.076, 6.075, 6.737], [2.578, 8.879, 5.799], [1.52, 6.485, 5.71], [8.101, 0.973, 6.212], [4.575, 0.009, 11.141], [2.393, 7.604, 11.958], [9.872, 7.619, 11.531], [0.802, 7.694, 12.23], [3.565, 8.89, 8.228], [4.25, 2.17, 6.316], [3.541, 1.382, 13.158], [8.675, 3.591, 11.929], [6.873, 5.221, 23.765], [7.491, 5.378, 15.142], [4.161, 5.458, 23.865], [4.349, 8.773, 20.091], [5.414, 1.762, 18.088], [2.323, 0.69, 20.49], [2.502, 6.411, 20.847], [4.277, 1.556, 23.905], [8.185, 0.107, 23.907], [3.577, 3.576, 18.434], [6.484, 5.114, 17.983], [9.12, 8.523, 19.993], [2.763, 5.842, 18.265], [6.942, 7.149, 23.079], [1.378, 3.414, 22.296], [5.239, 7.171, 24.298], [10.458, 3.339, 23.884], [5.079, 8.862, 18.087], [0.033, 8.344, 18.374], [1.532, 3.747, 18.26], [7.175, 9.023, 19.725], [1.305, -0.082, 18.678], [8.208, 1.194, 21.554], [10.458, 7.138, 20.733], [9.535, 8.929, 23.7], [10.072, 10.332, 19.923], [3.902, 5.07, 19.941], [8.93, 3.59, 18.886], [9.415, 1.776, 19.91], [8.001, 7.907, 24.472], [8.288, 6.032, 21.934], [9.151, 4.958, 23.459], [5.668, 1.805, 22.472], [3.788, 1.804, 19.561], [2.691, 1.965, 22.823], [4.871, 5.246, 22.05], [2.915, 0.978, 17.979], [2.306, 4.871, 23.302], [2.955, -0.152, 24.064], [8.46, 8.862, 21.99], [6.363, 3.727, 22.317], [5.098, 6.856, 19.758], [3.253, 9.182, 21.791], [2.433, 3.66, 20.56], [10.234, 6.618, 23.945], [4.15, 8.785, 23.534], [6.485, 7.231, 18.246], [6.511, 10.323, 18.312], [4.608, 3.506, 24.38], [5.469, -0.134, 24.025], [7.996, 3.146, 23.363], [1.866, 7.407, 15.376], [4.832, 4.503, 14.984], [9.173, 5.274, 20.136], [7.607, 3.922, 20.746], [9.362, 1.65, 23.242], [5.144, 0.175, 20.062], [0.183, 0.201, 23.852], [5.277, 3.381, 20.242], [6.873, 3.295, 18.819], [6.805, -0.034, 22.399], [1.397, 7.031, 19.183], [7.504, 8.728, 17.182], [2.854, 7.199, 23.76], [1.664, 0.069, 22.331], [2.546, 8.757, 19.175], [1.27, 6.676, 22.553], [5.775, 8.62, 22.132], [0.194, 1.803, 21.692], [10.449, 4.81, 21.787], [0.812, 8.645, 22.668], [5.541, 6.702, 16.376], [0.515, 0.145, 16.934], [2.951, 5.486, 15.971], [8.154, 1.095, 12.548], [0.33, 5.278, 18.889], [0.979, 9.839, 14.467], [4.371, 2.96, 13.864], [2.842, 6.09, 12.23], [0.623, 2.06, 18.891], [6.208, 5.046, 16.004], [7.79, 1.331, 18.829], [2.923, 3.813, 13.203], [2.308, 8.858, 14.613], [5.685, 2.947, 13.002], [5.659, 8.902, 15.59], [2.093, 1.27, 15.805], [4.402, 2.053, 15.466], [8.275, 6.757, 19.165], [8.21, 9.581, 14.515], [6.356, 0.442, 16.24], [8.007, 9.906, 12.957], [9.802, 9.0, 16.269], [3.482, 9.675, 15.489]]}, "run_times": ["melt and quench of 2 cells with the learned potential PET-MAD, 64 runs (166 atoms): 2,355 to 5,177 s each on 4 vCPUs (AMD EPYC, Intel Xeon).", "r²SCAN relaxation, 128 runs (166 atoms): 123 to 894 s each on 16 vCPUs (AMD EPYC, Intel Xeon).", "HSE06 single point, 4 runs (166 atoms): 862 to 1,132 s each on 16 vCPUs (Intel Xeon)."]}